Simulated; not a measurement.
{"formula": "C9H21ClF3N3Si", "space_group": "R3c", "property": "band gap", "method": {"name": "HSE06, without phonons or spin–orbit coupling, but for the values that name the coupling", "program": "dft", "known_error": "In our tests on crystals of molecules or rare-gas atoms, HSE06's gap was 2 to 4.6 eV narrower than our G₀W₀'s and 3.8 narrower than one measured band gap, though 0.3 above one edge of absorption."}, "structure": {"cell": {"a": 8.667, "c": 28.663}, "sites": [["N", "18b", 0.0736, 0.2056, 0], ["H", "18b", 0.0133, 0.3854, 0.8261], ["H", "18b", 0.0223, 0.4136, 0.3771], ["H", "18b", -0.0024, 0.3817, 0.2151], ["H", "18b", 0.044, 0.3584, 0.2979], ["H", "18b", 0.148, 0.0206, 0.0695], ["H", "18b", 0.1895, 0.3935, 0.9454], ["H", "18b", 0.1659, 0.4804, 0.9998], ["Si", "6a", 0, 0, 0.457], ["C", "18b", 0.094, 0.4203, 0.1868], ["C", "18b", 0.1031, 0.3693, 0.9753], ["C", "18b", 0.1734, 0.4418, 0.7039], ["Cl", "6a", 0, 0, 0.1519], ["F", "18b", 0.1818, 0.0573, 0.4266]], "relaxed_in": "r²SCAN+rVV10", "starting_structure": "a measured one from the Crystallography Open Database"}, "values": {"band_gap_eV": 6.68, "gap_type": "direct", "valence_top_at": "Γ", "conduction_bottom_at": "Γ", "least_direct_gap_eV": 6.68, "band_gap_with_spin_orbit_eV": 6.65}, "ground_state": {"method": "r²SCAN+rVV10", "program": "dft", "energy_above_hull_meV_per_atom": 133, "band_gap_eV": 5.73, "magnetic_order": "none"}, "notes_on_the_results": {"notes": ["The gap with spin–orbit coupling is HSE06's, less the 0.03 eV that the coupling takes from the gap in r²SCAN on this structure."]}, "run_times": {"this_property": ["HSE06 single point with band energies (76 atoms, 16 k-points, bands at 2 k-points): 2.8 min on 16 vCPUs (Intel Xeon).", "r²SCAN single point (76 atoms, 16 k-points): 20 s on 4 vCPUs (Intel Xeon).", "r²SCAN single point (76 atoms, 108 k-points): 30 s on 16 vCPUs (Intel Xeon).", "r²SCAN single point with band energies, 2 runs (76 atoms, 16 k-points): 10 s (bands at 3 k-points) and 50 s (bands at 26 k-points) on 16 vCPUs (Intel Xeon).", "r²SCAN+SOC single point with band energies (76 atoms, 16 k-points, with a search for the band edges over many further k-points): 2.7 min on 16 vCPUs (Intel Xeon).", "Together these used 1.9 vCPU-hours.", "Of these, the runs added for a study of the band edges with spin–orbit coupling (methods run: r²SCAN, r²SCAN+SOC) used 68 vCPU-minutes.", "A calculation may also rest on runs that weren't added for it."]}}